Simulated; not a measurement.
{"formula": "PbAl2Sb2O7", "space_group": "R32", "property": "spin–orbit splittings at the band edges", "method": {"name": "r²SCAN with spin–orbit coupling", "program": "dft", "known_error": "In our tests on 11 semiconductors with no atom heavier than tellurium, r²SCAN's split-off energies were typically 5% under the measured ones (in Carrier and Wei, arXiv:cond-mat/0403409), while its gaps are usually too narrow, and its spin splittings have had only one test against measurement (Sakano et al., arXiv:1205.3005)."}, "notes": ["The bands, and so the gap, were made self-consistent with spin–orbit coupling, with no atom moved.", "Coordinates of k are in the reciprocal axes of the conventional cell.", "The remaining notes are on the crystal's structure and ground state.", "The gap in r²SCAN is typically 20 to 30% too narrow, by our tests.", "With spin–orbit coupling a gap in r²SCAN is usually too narrow, so it needn't be nearer the real one than the gap without."], "values": {"r²SCAN_gap_without_the_coupling_eV": 3.22, "r²SCAN_gap_with_the_coupling_eV": 3.11, "valence_top_at": "zone-boundary point k = (0, 0, 1.5)", "conduction_bottom_at": "near k = (0.33, 0.31, 0.69)", "valence_spin_splitting_meV": 0, "valence_spin_splitting_coefficient_α_eV_Å": 0.07, "conduction_spin_splitting_meV": 36}, "structure": {"cell": {"a": 5.39, "c": 23.319}, "sites": [["Pb", "3a", 0, 0, 0], ["Al", "6c", 0, 0, 0.4262], ["Sb", "6c", 0, 0, 0.2213], ["O", "3b", 0, 0, 0.5], ["O", "18f", -0.0004, 0.6092, 0.0674]], "relaxed_in": "r²SCAN", "starting_structure": "a calculated one, made by putting other elements into a structure from the Materials Project or the Crystallography Open Database and relaxing it with the learned potential PET-OMat"}, "ground_state": {"method": "r²SCAN", "program": "dft", "energy_above_hull_meV_per_atom": 48, "magnetic_order": "none"}, "notes_on_the_results": {"notes": ["Without the coupling, neither edge is a threefold level that lies clear of the other bands, so no split-off energy is given.", "Spins at the valence edge: the band's two branches lie within 1 meV of each other. Near the zone-boundary point k = (0, 0, 1.5) they part by 2αk, with a linear coefficient α of 0.07 eV Å across [0 0 1] and next to nothing along it. The spins point towards the point or away from it, in a radial pattern. Their component along any one axis makes up at most 49% of their squared length, with each direction of k weighted by its splitting squared. Rashba's pattern makes up 0% of the spins' squared length, with the same weights.", "Spins at the conduction edge: the band's two branches lie 36 meV apart. The edge is a valley away from the k-points at which time reversal makes them meet, so it has no linear coefficient. Of such points the band comes nearest to the edge at Γ, 175 meV higher, near which its branches part by 2αk, with α of 0.74 eV Å across [0 0 1] and 0.52 along it."]}, "run_times": {"this_property": ["r²SCAN+SOC single point with band energies (12 atoms, 49 k-points, with a search for the band edges over many further k-points): 11 s on 16 vCPUs (AMD EPYC)."]}}